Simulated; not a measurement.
{"formula": "LuCrO3", "space_group": "Pnma", "property": "magnetic ordering temperature, exchange couplings and magnons", "method": {"name": "r²SCAN+U (U = 1 eV on Cr) fit to collinear orders' energies, with a classical Monte Carlo", "program": "The DFT code and UppASD 6.0.2", "known_error": "On oxides and fluorides with a U it was mostly too low, and came within a quarter of the measured ordering temperature for 7 of 9 in our first test but only 1 of 11 in a second, where it gave 0.1 to 2 times the measured one, and it was far too high for a ferromagnetic iodide."}, "notes": ["The couplings are from the energies of collinear orders, with the relaxed crystal held. 20 runs were made, in cells of up to 40 atoms. The k-meshes have 24 to 54 points.", "The magnons are from linear spin-wave theory without anisotropy.", "The Curie–Weiss temperature is much rougher than an ordering temperature, and can have the wrong sign where couplings compete.", "A coupling's neighbours are the number of such pairs that an atom of its first site has, on average.", "With the same couplings, quantum spins S would have mean-field and Curie–Weiss temperatures (S + 1)/S times as large as these classical ones.", "With a U the couplings and magnons may still be too strong. Classical spins order too low, which can hide that in the temperature.", "The remaining notes are on the crystal's structure and ground state.", "In our tests on oxides, the gap in r²SCAN with a U missed measured ones by 0.5 eV on average, and was about as often too wide as too narrow.", "r²SCAN+U can choose the wrong magnetic order, or give one to a crystal that really has none."], "structure": {"cell": {"a": 5.502, "b": 7.485, "c": 5.167}, "sites": [["Lu", "4c", 0.0716, 0.25, 0.479], ["Cr", "4a", 0, 0, 0], ["O", "4c", 0.4566, 0.25, 0.6185], ["O", "8d", 0.1952, 0.5597, 0.6893]], "relaxed_in": "r²SCAN+U (U = 1 eV on Cr)", "starting_structure": "a calculated one from the Materials Project"}, "values": {"neel_temperature_K": 49, "mean_field_temperature_K": 71, "curie_weiss_temperature_K": -73, "model_keeps_the_order": true, "magnon_bandwidth_meV": 13, "fastest_magnon_speed_km_per_s": 4.7, "slowest_magnon_speed_km_per_s": 3.1, "mean_spins_with_what_they_induce_μB": {"Cr": 3.0}, "chief_couplings": [{"pair": "Cr–Cr", "distance_Å": 3.74, "neighbours": 2, "spins": "opposed", "J_meV": -1.4}, {"pair": "Cr–Cr", "distance_Å": 3.77, "neighbours": 4, "spins": "opposed", "J_meV": -3.95}, {"pair": "Cr–Cr", "distance_Å": 5.17, "neighbours": 2, "spins": "parallel", "J_meV": 0.07}, {"pair": "Cr–Cr", "distance_Å": 5.31, "neighbours": 4, "spins": "parallel", "J_meV": -0.1}, {"pair": "Cr–Cr", "distance_Å": 5.31, "neighbours": 4, "spins": "parallel", "J_meV": -0.03}, {"pair": "Cr–Cr", "distance_Å": 5.5, "neighbours": 2, "spins": "parallel", "J_meV": -0.2}, {"pair": "Cr–Cr", "distance_Å": 6.38, "neighbours": 4, "spins": "opposed", "J_meV": -0.02}, {"pair": "Cr–Cr", "distance_Å": 7.48, "neighbours": 2, "spins": "parallel", "J_meV": 0.14}, {"pair": "Cr–Cr", "distance_Å": 7.55, "neighbours": 2, "spins": "parallel", "J_meV": 0.13}]}, "measured": ["The measured magnetic order is antiferromagnetic, in a G-type pattern, at 1.5 K, by neutron diffraction, on a powder (Muñoz et al., Acta Crystallographica Section B: Structural Science, Crystal Engineering and Materials, 2024).", "The measured Néel temperature is 112.6 K, by AC magnetic susceptibility, on a polycrystal (Muñoz et al., Acta Crystallographica Section B: Structural Science, Crystal Engineering and Materials, 2024).", "A real order can be non-collinear, or repeat over a longer distance than any of the few arrangements that are calculated.", "Measured: Néel temperature 112 K (Cr sublattice).", "Measured: Néel temperature 113 K (Cr sublattice ordering).", "Measured: Néel temperature 112.4 K."], "ground_state": {"method": "r²SCAN+U", "program": "dft", "energy_above_hull_meV_per_atom": 0, "magnetic_order": "antiferromagnetic"}, "notes_on_the_results": {"notes": ["They are fitted to E = −Σ J e·e over pairs of unit vectors, so a positive J favours parallel spins. There are 10 couplings, out to 7.5 Å, which take in those of longer bonds. Of the couplings, 1 is too small to tell from none, and taken as none. The fit misses the energies by 0.03 meV per spin, where those energies span 19 meV per spin.", "All of one atom's couplings add up to: Cr +18.4 meV. In such a sum each counts as positive where it favours this order. In the model, parallel spins lie 19 meV per spin above this order, with the structure held.", "In the model this order is stable against every small turn, so no spiral, canting or other order lies lower."]}, "run_times": {"this_property": ["r²SCAN+U single point, 4 runs (20 atoms, 54 k-points, spin-polarised): 25 to 41 s each on 4 vCPUs (AMD EPYC), summing to 2.1 min.", "r²SCAN+U single point, 16 runs (40 atoms, spin-polarised): from 14 s (3×3×3 k-mesh) to 25 s (24 k-points) on 16 vCPUs (AMD EPYC), summing to 4.9 min.", "UppASD, classical Heisenberg Monte Carlo temperature scan with the model's ground state and spin waves (4 spins and 52 couplings per cell, supercells of some thousands of spins): 16 s on 16 vCPUs (Intel Xeon).", "Together these used 91 vCPU-minutes."]}}